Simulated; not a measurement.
{"formula": "CaWON2", "space_group": "Pmc2_1", "property": "refractive index and optical absorption", "method": {"name": "r²SCAN by independent particles, moved to HSE06's gap, without excitons, local fields, phonons or spin–orbit coupling", "program": "dft", "known_error": "In our tests on 54 crystals with direct gaps over 1.2 eV, it missed the refractive index measured below the gap by 3% on average, while Abbe numbers were about a quarter too high, and absorption near the edge was often only half the measured."}, "notes": ["If p, d or f levels of W form a band edge, spin–orbit coupling mixes them, which can shrink the spread between polarisations.", "The onsets share the error of HSE06's gap. In our tests on 25 oxides of early transition metals to which it gave 2 to 4 eV, HSE06 missed the measured gap, mostly an edge of absorption, by 0.4 eV on average, and was usually too wide.", "Coordinates of k are in the reciprocal axes of the conventional cell.", "The remaining notes are on the crystal's structure and ground state.", "The gap in r²SCAN is typically 20 to 30% too narrow, by our tests."], "values": {"refractive_index_at_long_wavelengths": 2.66, "electronic_permittivity": 7.07, "refractive_index_at_589_nm": 2.9, "refractive_index_at_589_nm_by_polarisation": {"along a": 3.27, "along b": 2.67, "along c": 2.72}, "birefringence_at_long_wavelengths": 0.402, "birefringence_at_589_nm": 0.603, "abbe_number": null, "onset_of_direct_absorption_at_1_per_μm_eV": 2.64, "onset_above_band_gap_eV": 0.2, "onset_of_direct_absorption_at_10_per_μm_eV": 3.09, "direct_absorption_at_589_nm_per_μm": 0, "efficiency_of_an_ideal_solar_cell_0.5_μm_thick_by_direct_absorption_percent": 8.9}, "structure": {"cell": {"a": 3.626, "b": 6.101, "c": 5.801}, "sites": [["Ca", "2a", 0, 0.1614, 0], ["W", "2b", 0.5, 0.3154, 0.4797], ["O", "2b", 0.5, 0.1027, 0.7203], ["N", "2a", 0, 0.2299, 0.4074], ["N", "2b", 0.5, 0.431, 0.1347]], "relaxed_in": "r²SCAN", "starting_structure": "a calculated one from the Open Quantum Materials Database"}, "ground_state": {"method": "r²SCAN", "program": "dft", "energy_above_hull_meV_per_atom": 0, "magnetic_order": "none"}, "notes_on_the_results": {"notes": ["Every transition is moved up by 0.65 eV, which makes the least direct gap 2.64 eV, as in HSE06. The band gap in HSE06 is 2.44 eV, and without phonons nothing is absorbed between the two.", "The transition across r²SCAN's least direct gap, at the zone-boundary point k = (0, 0.5, 0), is allowed: its Kane energy 2|p|²/m is 1.04 eV, as a mean over polarisations (0.00 along a, 0.00 along b and 3.1 along c).", "Some polarisation reaches 1 per μm at 2.64 eV, and at 3.19 eV all of them do, a spread of 0.55 eV. By axis, it is first reached at 2.74 eV along a, 3.19 eV along b and 2.64 eV along c.", "Up to 10 eV, the mean ε₂, smoothed by 0.1 eV, has peaks of 9.3 at 3.8 eV, 7.1 at 4.6 eV, 8.8 at 5.4 eV and 5.6 at 8.9 eV.", "The mean index rises by 0.2948 from 656 to 486 nm, for an Abbe number of 6.4, which doesn't count, since the crystal absorbs at or near those wavelengths.", "Sunlight (AM1.5G) offers 6.9 mA/cm² above the band gap of 2.44 eV, of which a film 500 nm thick on a mirror, with no reflection at its front, absorbs 4.5 by direct transitions. With only the radiative loss of a perfect absorber with that gap, a film's efficiency would be 8.9%."]}, "run_times": {"this_property": ["HSE06 single point with band energies (10 atoms, 64 k-points, bands at 4 k-points): 12 s on 16 vCPUs (AMD EPYC).", "r²SCAN single point with independent-particle optics (10 atoms, 128 k-points, 89 bands, k·p interpolation between the k-points): 53 s on 4 vCPUs (AMD EPYC).", "r²SCAN single point with independent-particle optics (10 atoms, 128 k-points, 1 k-point for the optics, 35 empty bands): 19 s on 4 vCPUs (AMD EPYC).", "Together these used 8.0 vCPU-minutes."]}}